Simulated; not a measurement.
{"title": "ClF₃ breaking its Cl–F bond, on bare monoclinic HfO₂(001)", "sort": "an etchant's dissociation", "process": "chemical etching, by neutral molecules or atoms in a vacuum, with no ions, light or solvent", "equation": "the surface + ClF₃(g) → ClF (near the surface, with no covalent bond to it) + F (on 1 Hf and 1 O) + F (on 2 Hf)", "notation": "A star marks an atom that is bound to the rest of the solid, a dot a dangling bond, and (g) one molecule or atom in the gas.", "surface": "bare monoclinic HfO₂(001).", "molecules": ["ClF₃, chlorine trifluoride"], "series": [{"series": "A molecule breaks one of its bonds on a bare surface (the surface: bare monoclinic HfO₂(001))", "what_changes": "the etchant", "here": "ClF₃"}, {"series": "A molecule breaks one of its bonds on a bare surface (the etchant: ClF₃)", "what_changes": "the surface and its site", "here": "bare monoclinic HfO₂(001)"}], "method": {"slab": "The slab was cut from the bulk crystal, with 4 trilayers, of which the lowest is held. Its back is bare and relaxed. For this record DFT relaxed all but the 24 held atoms of the slab's 96 (Hf₃₂O₆₄), in a periodic cell of 10.18 by 10.37 Å at 90° (1.06 nm²) that is 27.5 Å high.", "dft": "Plane-wave PAW DFT, with a cutoff of 570 eV (around which the plane waves fade out), the Γ point alone, Gaussian smearing of 0.01 eV and a dipole correction. Each gas is one molecule in a box, at the same cutoff. Structures were converged on r²SCAN+rVV10's own forces, to 0.03 eV/Å unless a doubt says otherwise, by our optimiser, in which a learned potential only chooses the next point. Each energy is then a single point with a search for lower electronic states, magnetic ones included. The values in HSE06-D3(BJ), rev-vdW-DF2, RPBE and ωB97M-V are such single points on r²SCAN+rVV10's structures, and not those methods' own minima or saddles. RPBE has no dispersion term, so can put a state that dispersion binds, as it does a large adsorbed molecule, far too high.", "search": "Paths were searched with the potential PET-MAD (PET-MAD-S 1.6, learned from r²SCAN without spin), with D3(BJ) added. From 16 choices of reacting atoms it relaxed 240 poses with the bonds half made, tried to climb from 48 of them to saddles, and drove the bonds from 30 other starts, and found 23 paths, repeats included. One of the lowest paths was then tried in DFT. A lower path, or another reaction altogether, may exist. Any barrier between the gas and the path's start wasn't searched for in DFT. Beside those counts, a second search from 38 new starts, with another learned potential, offered DFT no further path. The lowest product was sought from poses of the whole gas, and then by 648 relaxations in another learned potential, with the fragments set down at random sites or as in like cases' products. DFT relaxed 6 of the forms that those searches gave. The times that are listed leave out those searches' runs on the potentials.", "zero_point_terms": "They are harmonic, from the vibrations of 11 atoms at and around the reacting bonds, with all the others held.", "warnings": "The optimiser's points go through the program's interface for dynamics, which can warn of a trajectory's energy whenever the search jumps to an unrelated structure. A real change of electronic state at a given structure shows against its single point, and is then listed as a doubt."}, "known_errors": ["This sort of step hasn't been checked against measurements. Where 17 saddles from the same search were set against experiments, mostly for small molecules on silicon and metals, r²SCAN+rVV10's energy from the gas was off by 0.38 eV on average (70% of their mean size), and too low in 16.", "In a random 44 steps with a whole barrier, a harder search from another seed moved that by a mean 0.04 eV (3%), and lowered no highest saddle by over 0.05 eV, but in two it found only a barrier 0.3 or 0.5 eV (5 or 48%) higher. Of eight with a partial or stray path, it lowered one by 1.05 eV (75% of those barriers' mean). Of 11 with no barrier, it gave a saddle in one. ", "Energies are electronic ones, extrapolated to no smearing, with no zero-point, thermal or entropy terms and no spin–orbit coupling. They hold for this slab and coverage, and the slab's size wasn't varied for this case."], "doubts": ["Some of these results are doubtful; see the notes after them."], "reacting_bonds": {"mechanism_searched": "One Cl–F bond parts. The halves were drawn towards open atoms of the surface, but are free to end anywhere, or to part further.", "site_and_mechanism": "with F drawn to Hf and Cl to O", "bonds_to_break": ["F99–Cl97"], "pairs_that_the_search_drew_together": ["Hf85–F99", "O93–Cl97"]}, "outcome": "No barrier was found along this path. DFT followed it downhill to the reacted state. It starts 0.22 eV below the reactants apart, with the gas's nearest atom 3.2 Å from one of the surface's. The lowest product found with no other bond of the gas parted is ClF₂ (on 2 Hf and 1 O) + F (on 2 Hf).", "values": [{"quantity": "barrier from the path's start to its end", "definition": "No saddle was found, in r²SCAN+rVV10. The other methods didn't test that.", "eV": {"r²SCAN+rVV10": 0.0}}, {"quantity": "reaction energy", "definition": "The energy of the path's end less that of the reactants apart. It's negative where the step releases energy. The product is the minimum in which this path ends, and may not be the lowest.", "eV": {"r²SCAN+rVV10": -2.48, "HSE06-D3(BJ)": -2.5, "rev-vdW-DF2": -2.01, "RPBE": -1.4, "ωB97M-V": -2.86}, "agreement": "The slab's 4 methods with dispersion agree on the sign, and span 0.85 eV, or 34% of r²SCAN+rVV10's value. RPBE, without dispersion, has the same sign as r²SCAN+rVV10.", "zero_point_term_to_add_eV": {"r²SCAN+rVV10": -0.01}}, {"quantity": "reaction energy to the lowest product found", "definition": "The energy of the same bond's splitting, to the lowest product of a separate search over sites and conformers, which a learned potential proposed and DFT relaxed. No path to that product was calculated. This case's series take this value. In it Cl97 is bonded to O90, F100, F98 and Hf87; F99 is bonded to Hf85 and Hf82. The lowest product also has Hf87–O92 formed, and Hf85–O92 parted, which its energy includes.", "eV": {"r²SCAN+rVV10": -4.85, "HSE06-D3(BJ)": -4.65, "rev-vdW-DF2": -4.13, "RPBE": -2.89, "ωB97M-V": -4.8}, "agreement": "The slab's 4 methods with dispersion agree on the sign, and span 0.72 eV, or 15% of r²SCAN+rVV10's value. RPBE, without dispersion, has the same sign as r²SCAN+rVV10."}], "states": {"about": "All of these are r²SCAN+rVV10's, unless a key names another method. An atom's number is its place in the cell, and a bonded neighbour is any atom within about 1.3 times the sum of the covalent radii, which at a saddle can be a mere contact. Energies count from the surface before the step, with any arriving gas far away. A slab's gap and edges are those of the whole thin slab at its k-points, surface states and underside included, so they aren't the material's own. Where a molecule has no bound empty level, its LUMO is a state of its box. The dipole is the whole cell's, and is positive where its positive end is on top.", "in_order": [{"state": "the surface before the step", "is": "a minimum", "bonded_neighbours_Å": {"Hf85": "O77 1.95, O93 1.98, O74 2.06, O92 2.08, O69 2.26", "O93": "Hf85 1.98, Hf81 2.05"}, "bader_charges_e": {"Hf85": 2.65, "O93": -1.3}, "gap_eV": {"r²SCAN+rVV10": 4.24, "HSE06-D3(BJ)": 5.33}, "band_edges_from_the_vacuum_eV": {"r²SCAN+rVV10": {"highest_filled": -7.39, "lowest_empty": -3.15}, "HSE06-D3(BJ)": {"highest_filled": -8.09, "lowest_empty": -2.75}}, "dipole_e_Å": 0.0}, {"state": "the arriving gas", "is": "a molecule of ClF₃", "lengths_Å": {"F99–Cl97": 1.61}, "bonded_neighbours_Å": {"Cl97": "F99 1.61, F98 1.71, F100 1.71", "F99": "Cl97 1.61"}, "bader_charges_e": {"Cl97": 1.31, "F99": -0.37}, "homo_lumo_gap_eV": {"r²SCAN+rVV10": 3.45, "HSE06-D3(BJ)": 5.12}}, {"state": "the path's start", "is": "no minimum, but the point from which DFT's free relaxation began, as the potential's search placed it", "energy_eV": -0.22, "lengths_Å": {"F99–Cl97": 1.62, "Hf85–F99": 3.54, "O93–Cl97": 3.41}}, {"state": "the path's end", "is": "a minimum", "energy_eV": -2.48, "lengths_Å": {"F99–Cl97": 4.22, "Hf85–F99": 3.38, "O93–Cl97": 3.71}, "bonded_neighbours_Å": {"Hf85": "O93 1.94, O77 1.99, O74 2.11, O69 2.13, O92 2.43, F98 2.06", "O93": "Hf85 1.94, Hf81 1.99", "Cl97": "F100 1.64", "F99": "O92 1.48, Hf84 2.33"}, "bader_charges_e": {"Hf85": 2.69, "O93": -1.26, "Cl97": 0.39, "F99": -0.26, "sum over the atoms from the gas": -1.05}, "gap_eV": {"r²SCAN+rVV10": 2.67, "HSE06-D3(BJ)": 4.34}, "dipole_e_Å": -0.39, "other_bonds_since_the_reactants": "Hf82–F98, Hf84–F99, Hf85–F98 and O92–F99 formed, and Cl97–F98 parted"}]}, "structures": {"about": "Positions in Å of the reacting groups and the atoms that hold them, with the vacuum along +z. The minima and saddles are r²SCAN+rVV10's. The slab is periodic in its plane, so two bonded atoms may be printed a cell apart.", "the path's start": "O69 2.85 1.23 13.36; O74 3.15 -1.29 13.95; O77 5.23 1.52 14.28; Hf81 1.58 2.80 14.84; Hf82 1.59 -2.39 14.85; Hf84 6.67 -2.38 14.85; Hf85 3.97 0.25 15.06; O92 5.49 -1.02 15.68; O93 2.74 1.52 15.96; Cl97 3.10 1.39 19.35; F98 2.00 0.07 19.29; F99 4.17 0.43 18.60; F100 4.30 2.61 19.35", "the path's end": "O69 2.78 1.24 13.37; O74 3.18 -1.27 13.80; O77 5.18 1.47 14.35; Hf81 1.51 2.88 14.82; Hf82 1.66 -2.31 14.93; Hf84 6.87 -2.61 14.74; Hf85 3.71 0.34 15.07; O92 5.75 -0.88 15.58; O93 2.65 1.70 15.95; Cl97 2.19 -0.77 18.69; F98 2.96 -1.13 16.31; F99 5.68 -1.93 16.62; F100 1.75 -0.54 20.25"}, "notes_on_the_results": {"doubts": ["By the path's end, Cl97–F98 parted too. The search didn't ask for that, and the energies include it."]}, "run_times": ["search for the step's paths with the learned potential PET-MAD and D3(BJ), 2 runs (100 atoms): 1,265 to 3,406 s each on 16 vCPUs (AMD EPYC, Intel Xeon).", "starts for a second search with the learned potential PET-MAD and D3(BJ), 2 runs (100 atoms): 242 to 353 s each on 8 vCPUs (AMD EPYC, Intel Xeon).", "searches for saddles and their ends with a learned potential, and not DFT, 2 runs (100 atoms): 57 to 192 s each on one shared H100.", "r²SCAN+rVV10 relaxation, with the learned potential PET-MAD choosing the steps, 11 runs (96 to 100 atoms): 41 to 576 s each on 16 vCPUs (AMD EPYC, AMD EPYC 9755, Intel Xeon, Intel Xeon Platinum 8259CL).", "r²SCAN+rVV10 single point, with a search for lower electronic states, 13 runs (96 to 100 atoms): 82 to 292 s each on 16 vCPUs (AMD EPYC, AMD EPYC 9755, Intel Xeon, Intel Xeon 6975P-C, Intel Xeon Platinum 8259CL).", "r²SCAN+rVV10 relaxation of a molecule in the DFT code, with the learned potential PET-MAD choosing the steps (4 atoms): 16 s on 8 vCPUs (AMD EPYC).", "r²SCAN+rVV10 single point of a molecule in the DFT code, with a search for lower electronic states (4 atoms): 16 s on 8 vCPUs (AMD EPYC).", "r²SCAN+rVV10 search for saddles and their ends in the DFT code, with the learned potential PET-MAD choosing the steps, 2 runs (100 atoms): 507 to 8,014 s each on 16 vCPUs (AMD EPYC, Intel Xeon).", "search for the lowest product with the learned potential PET-MAD and D3(BJ) (100 atoms): 357 s on 16 vCPUs (AMD EPYC).", "rev-vdW-DF2 single point of a molecule in the DFT code, with a search for lower electronic states (4 atoms): 15 s on 8 vCPUs (AMD EPYC).", "RPBE single point of a molecule in the DFT code, with a search for lower electronic states (4 atoms): 6 s on 8 vCPUs (AMD EPYC).", "HSE06-D3(BJ) single point of a molecule in the DFT code, with a search for lower electronic states (4 atoms): 34 s on 8 vCPUs (Intel Xeon).", "ωB97M-V single point of a molecule in the DFT code, with a search for lower electronic states (4 atoms): 63 s on 8 vCPUs (Intel Xeon).", "rev-vdW-DF2 single point, with a search for lower electronic states, 5 runs (96 to 100 atoms): 56 to 180 s each on 16 vCPUs (AMD EPYC, AMD EPYC 9755, Intel Xeon).", "RPBE single point, with a search for lower electronic states, 5 runs (96 to 100 atoms): 37 to 140 s each on 16 vCPUs (AMD EPYC, AMD EPYC 9755, Intel Xeon).", "HSE06-D3(BJ) single point, with a search for lower electronic states, 3 runs (96 to 100 atoms): 16 to 21 s each on one H200.", "ωB97M-V single point, with a search for lower electronic states, 3 runs (96 to 100 atoms): 33 to 40 s each on one H200.", "r²SCAN+rVV10 force constants by finite differences in the DFT code, 4 runs (96 to 100 atoms): 501 to 1,871 s each on 16 vCPUs (AMD EPYC, Intel Xeon).", "r²SCAN+rVV10 force constants by finite differences in the DFT code (4 atoms): 137 s on 8 vCPUs (Intel Xeon).", "HSE06-D3(BJ) single point, with a search for lower electronic states (100 atoms): 22 s on one H100.", "ωB97M-V single point, with a search for lower electronic states (100 atoms): 45 s on one H100.", "HSE06-D3(BJ) single point, with a search for lower electronic states (100 atoms): 817 s on 16 vCPUs (AMD EPYC).", "ωB97M-V single point, with a search for lower electronic states (100 atoms): 3,861 s on 16 vCPUs (Intel Xeon)."]}